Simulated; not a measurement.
{"formula": "TiSe2", "space_group": "Fd-3m", "property": "relaxed structure and formation energy", "method": {"name": "r²SCAN", "program": "dft", "known_error": "On compounds other than oxides and halides in our tests, it missed measured formation enthalpies by 0.06 eV per atom and volumes by 1.6% on average. Its competing phases and elements may have used any of our builds. Put on one zero, their energies agreed within 0.13 meV per atom in nine of ten, but about one magnetic run in fifty ended in another state."}, "notes": ["A learned potential took the relaxation's first steps, and DFT finished it. No distortion of lower symmetry was looked for, except any that an order of spins or orbitals brings, so the crystal may be unstable against one.", "The hull is built from a list of measured and predicted phases of these elements, in the same method. Most of those were relaxed by a learned potential and then loosely by DFT, which in a few left the potential's cell as it was.", "In our tests the cohesive energies of 22 transition metals missed by 0.4 eV per atom on average, and a compound carries its elements' errors in proportion.", "The states at the Fermi level are averaged over about 0.1 eV.", "The formation energy is relative to ω-Ti (lower in r²SCAN than its usual form) and trigonal Se."], "values": {"formation_energy_eV_per_atom": -1.277, "energy_above_hull_meV_per_atom": 21, "cohesive_energy_eV_per_atom": 4.52, "band_gap_eV": 0.0, "states_at_fermi_level_per_eV_per_atom": 0.04, "unenhanced_sommerfeld_coefficient_mJ_per_K2_per_mol_of_atoms": 0.1, "density_g_per_cm3": 5.05, "volume_Å3_per_atom": 22.57, "magnetic_order": "none", "dimensions_of_bonding": 3, "is_polar": false, "nearest_neighbours_Å": {"Ti–Se": 2.56}, "neighbours": {"Ti": "6 Se at 2.56 Å [TiSe₆ octahedron]", "Se": "3 Ti at 2.56 Å"}, "shortest_distances_of_other_pairs_Å": {"Ti–Ti": 3.63}, "lowest_mixture_of_other_formulas": [{"formula": "Ti13Se24", "space_group": "P-1", "share_of_atoms": 0.822, "formation_energy_eV_per_atom": -1.317, "structure_is_by_analogy": true}, {"formula": "TiSe3", "space_group": "P2_1/m", "share_of_atoms": 0.178, "formation_energy_eV_per_atom": -0.949, "structure_is_by_analogy": true}], "energy_above_that_mixture_meV_per_atom": -25}, "measured": ["Measured on TiSe2 (1T, normal state (1x1x1), P-3m1): band gap 0.08 eV (300 K, ARPES).", "Measured on TiSe2 (P-3m1): band gap 0.07 eV.", "Measured on TiSe2 (1T, normal state (1x1x1), P-3m1): band gap 0.07 eV (300 K, earlier equilibrium experiments).", "Measured on TiSe2 (P-3m1): cohesive energy 4.49 eV per atom (heats of formation).", "Measured on TiSe2 (hexagonal, P-3m1): density 5.26 g/cm³.", "Measured on TiSe2 (P-3m1): volume 21.80 Å³/atom (diffraction).", "Measured on TiSe2 (P-3m1): volume 21.60 Å³/atom (diffraction)."], "structure": {"origin_choice": 2, "cell": {"a": 10.271}, "sites": [["Ti", "16c", 0, 0, 0], ["Se", "32e", 0.2492, 0.2492, 0.2492]], "relaxed_in": "r²SCAN", "before_relaxation": {"source": "a calculated one from the Alexandria database", "space_group": "Fd-3m", "origin_choice": 2, "cell": {"a": 10.267}, "sites": [["Ti", "16c", 0, 0, 0], ["Se", "32e", 0.2503, 0.2503, 0.2503]]}}, "notes_on_the_results": {"notes": ["Through its 6 Se, Ti shares edges with 6 Ti.", "The crystal lies 21 meV per atom above another structure of this formula, in space group P-3m1. That structure has a formation energy of −1.298 eV per atom and 23.1 Å³ per atom, and is listed with 9 atoms in its primitive cell. On its own mesh of k-points, that structure's gap is zero in r²SCAN.", "No lower state came from starting with parallel spins.", "It has no gap, as the valence and conduction bands overlap, by at least 0.23 eV."]}, "run_times": {"relaxation_and_ground_state": ["The learned potential PET-MAD, first guess at the structure, which DFT may not use (12 atoms): 13 s on 4 vCPUs (Intel Xeon).", "r²SCAN single point, 5 runs (12 atoms): from 7 s (5×5×5 k-mesh, light settings) to 21 s (4×4×4 k-mesh, spin-polarised) on 4 vCPUs (Intel Xeon), summing to 74 s.", "r²SCAN relaxation (12 atoms, 5×5×5 k-mesh, 5 steps): 29 s on 4 vCPUs (Intel Xeon).", "r²SCAN single point with band energies, 3 runs (12 atoms, 6×6×6 k-mesh): from 18 s (bands at 14 k-points) to 33 s (bands at 47 k-points) on 4 vCPUs (Intel Xeon), summing to 72 s.", "r²SCAN single point with band energies (12 atoms, 6×6×6 k-mesh, bands at 109 k-points): 9 s on 16 vCPUs (AMD EPYC).", "Together these used 15 vCPU-minutes."]}}